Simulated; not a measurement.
{"formula": "HgCr2S4", "space_group": "Fd-3m", "property": "relaxed structure and ground state", "method": {"name": "vdW-DF2", "program": "VASP 6.6.1", "in_general": "The crystal is relaxed with density functional theory in VASP, a plane-wave PAW code, using vdW-DF2, a nonlocal van der Waals functional, with spin. DFT starts from a learned potential's guess (PET-MAD or PET-OMat) where that lies near the starting structure, and from the starting structure too where the guess goes far. A few collinear magnetic orders are tried wherever a moment survives, and the relaxation keeps the starting symmetry unless such an order lowers it. All this is at 0 K, for perfectly ordered crystals, without zero-point energy, spin–orbit coupling or a Hubbard U. VASP gives the energies, forces and stresses, and our own optimiser moves the atoms and the cell, with the stress corrected for the finite cutoff.", "caveats": ["This functional's exchange is a GGA's, which makes a magnetic insulator's gap far too narrow, or closes it. In our test rev-vdW-DF2 gave NiCl₂ 1.0 eV, where HSE06 gave 4.2.", "The ground state's runs didn't search the filling of the open d or f shell, so a state of lower energy, perhaps with a gap, may have been missed."]}, "notes": ["This functional's exchange is a GGA's, which makes a magnetic insulator's gap far too narrow, or closes it. In our test rev-vdW-DF2 gave NiCl₂ 1.0 eV, where HSE06 gave 4.2."], "caution": "Some of these results are doubtful; see the notes after them.", "structure": {"origin_choice": 2, "cell": {"a": 10.621}, "sites": [["Hg", "8a", 0.125, 0.125, 0.125], ["Cr", "16d", 0.5, 0.5, 0.5], ["S", "32e", 0.2671, 0.2671, 0.2671]], "relaxed_in": "vdW-DF2", "starting_structure": "a calculated one from the Materials Project", "before_relaxation": {"space_group": "Fd-3m", "origin_choice": 2, "cell": {"a": 10.3}, "sites": [["Hg", "8a", 0.125, 0.125, 0.125], ["Cr", "16d", 0.5, 0.5, 0.5], ["S", "32e", 0.2659, 0.2659, 0.2659]]}}, "values": {"volume_Å3_per_atom": 21.4, "density_g_per_cm3": 4.8, "formation_energy_eV_per_atom": -0.627, "band_gap_eV": 0.0, "magnetic_order": "ferromagnetic", "net_spin_moment_μB_per_formula_unit": 6.0, "largest_atomic_spin_moment_μB": 2.77}, "notes_on_the_results": {"notes": ["Relaxed HgCr₂S₄: space group Fd-3m, 14 atoms in the primitive cell, 21.40 Å³ per atom, 4.80 g/cm³", "Neighbours: Hg has 4 S at 2.61 Å [HgS₄ tetrahedron]. Cr has 6 S at 2.49 Å [CrS₆ octahedron, angles 81 to 99°]. S has 3 Cr at 2.49 Å and 1 Hg at 2.61 Å. The shortest Cr–Cr distance is 3.76 Å.", "Formation energy: −0.627 eV per atom, from fcc Hg (space group Fm-3m, not its usual form), antiferromagnetic bcc Cr (space group Im-3m) and orthorhombic S₈ (space group Fddd).", "Magnetism: undecided, since the lowest states are too close to rank with confidence. One has opposed spins and no net moment, and the results here are for another, which is ferromagnetic, with a net moment of 6.00 μB per formula unit (μ₀M = 0.467 T). The moments within atomic spheres, whose radii are about 0.4 of each atom's shortest bond and so grow with it, are Cr 2.77, S −0.06 μB.", "This is the lowest state found from six collinear starts. On the structure relaxed from parallel spins, rougher runs with fewer k-points give the states these energies in meV per Cr, by the share of Cr–Cr pairs that are opposed: parallel, 0; 1/4 at 3.76 Å and half at 6.50 Å, +5.8; 1/3 at 3.76 Å and 2/3 at 6.50 Å, +7.0; 2/3 at 3.76 Å and 1/3 at 6.50 Å, +27. With each relaxed and with the full k-points, the best other state lies 5.5 meV per Cr higher. The gap depends on the order: in vdW-DF2 and on the same k-points, the other state, with opposed spins and no net moment, has a gap of 0.78 eV. The list leaves out further states, from +34 up.", "Band gap (vdW-DF2): none, or under 0.05 eV, as the valence and conduction bands touch or nearly do. They are at most 0.03 eV apart, and the search goes no further. The density of states at the Fermi level, averaged over about 0.1 eV, is under 0.02 per eV per atom. It is a half-metal: the majority spin has a gap of 0.84 eV, with the Fermi level 0.17 eV above the gap's lower edge."]}, "run_times": {"this_calculation": ["VASP, vdW-DF2 single point, 7 runs (14 atoms): from 74 s (16 k-points, spin-polarised, light settings) to 6.4 min (6×6×6 k-mesh, spin-polarised) on 16 vCPUs, summing to 19 min.", "VASP, vdW-DF2 single point, 4 runs (28 atoms, spin-polarised): from 3.4 min (64 k-points, light settings) to 18 min (108 k-points) on 32 vCPUs, summing to 37 min.", "The learned potential PET-OMat, finite-difference Hessian to precondition DFT's relaxation, 2 runs: 9 s (14 atoms) and 10 s (28 atoms) on 4 vCPUs (AMD EPYC).", "VASP, vdW-DF2 relaxation (14 atoms, 4×4×4 k-mesh, spin-polarised, 3 steps): 5.2 min on 16 vCPUs (Intel Xeon).", "VASP, vdW-DF2 relaxation (28 atoms, 108 k-points, spin-polarised, 5 steps): 49 min on 32 vCPUs (AMD EPYC).", "VASP, vdW-DF2 single point with band energies (14 atoms, 6×6×6 k-mesh, bands at 117 k-points, spin-polarised): 18 min on 16 vCPUs (AMD EPYC).", "Together these used 57 vCPU-hours."]}}